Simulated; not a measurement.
{"formula": "SrLa2RhO6", "space_group": "P2_1/c", "property": "a calculation that gave no result", "of": {"calculation": "magnetocrystalline anisotropy", "settings": {"functional": "r2SCAN", "self-consistent": false}}, "method": {"name": "magnetocrystalline anisotropy, for the crystal as relaxed in r²SCAN", "program": "dft"}, "notes": ["The remaining notes are on the crystal's structure and ground state.", "r²SCAN can choose the wrong magnetic order, or give one to a crystal that really has none."], "caution": "The crystal's structure or ground state is in some doubt; see the notes after the results.", "structure": {"cell": {"a": 5.722, "b": 6.114, "c": 9.998, "beta": 124.02}, "sites": [["Sr", "2a", 0, 0, 0], ["La", "4e", 0.2681, 0.0587, 0.7464], ["Rh", "2d", 0.5, 0, 0.5], ["O", "4e", 0.154, 0.0631, 0.2808], ["O", "4e", 0.2718, 0.6755, 0.0536], ["O", "4e", 0.4111, 0.2208, 0.0805]], "relaxed_in": "r²SCAN", "starting_structure": "a calculated one from the Alexandria database"}, "ground_state": {"method": "r²SCAN", "program": "dft", "energy_above_hull_meV_per_atom": 68, "magnetic_order": "ferromagnetic"}, "notes_on_the_results": {"notes": ["The anisotropy is not settled, since second variation couldn't be solved, and self-consistent runs alone aren't made for an order of so low a symmetry. The finest k-mesh has 60 points, with a smearing of 0.05 eV.", "The remaining notes are on the crystal's structure and ground state.", "Without a U, the gap in r²SCAN of a compound with moments on an open d shell can be several times too narrow.", "The ground state leaves out spin–orbit coupling, which is strong on Rh, and can change or remove the moments, and with them the order and any gap."]}, "run_times": {"this_calculation": ["r²SCAN single point with force-theorem magnetic anisotropy, stopped by an error (20 atoms, 60 k-points, spin-polarised): 39 s on 16 vCPUs (AMD EPYC).", "r²SCAN single point (20 atoms, 60 k-points, spin-polarised): 20 s on 16 vCPUs (AMD EPYC).", "pymatgen, Ewald sums of magnetic dipoles: 1 s on 4 vCPUs (Intel Xeon).", "Together these used 16 vCPU-minutes."]}}